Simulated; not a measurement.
{"material": "amorphous SiO₂/largely crystalline HfO₂ with an oxide layer of Eu, at 3.6×10¹⁴ cations/cm²", "family": "thinner and thicker dipole layers between amorphous silica and largely crystalline hafnia", "design": {"dopant": "Eu", "codopant": null, "share": 50, "cations": 4}, "added_cations_1e14_per_cm2": {"Eu": 3.63}, "method": "Learned potentials made this structure. NEP89 quenched the two films, and PET-MAD relaxed them, and then, with every mass set to 25 u, melted the middle of the stack at 5000 K, held it at 3200 K for 4.5 ps, cooled it to 1400 K in 9 ps and then to 100 K, and relaxed it. r²SCAN in VASP at 420 eV (PAW, Γ point, dipole correction) then relaxed it for up to 12 steps, towards 0.12 eV/Å. Atoms tagged 0 stayed where the potentials put them, and those tagged 2 moved as one body. A threshold shift is the vacuum step of a blank, which is the same stack with a layer of HfO₂, less this stack's. The learned potential is poor for open 4f shells, so it melted Y in place of Eu, and only the DFT relaxation tells the two apart. There Eu is trivalent, with its 4f electrons held in the core, so their levels are left out of the gap. Our DFT code has no PAW file of Eu, Gd or Yb with 4f in the core, so VASP calculated these cells. The undoped ones are our DFT code's. The blank's layer has as many cations as this one. What HSE06 adds to the blank is taken from a blank with eight. No cell was tested for whether bonds still join the silica to the hafnia.", "check_against_measurements": "At this dose the method failed its check. With La, Al and Y, mean shifts from the blank were 0.165 V off, where predicting no shift gives 0.166, though the three came out in the measured order. From the stack with no layer, which wasn't the check's zero, they were 0.05 V off. The measured values were interpolated or scaled from other doses, and the other elements and quantities are unchecked at this one. No measured shift was compared for Eu.", "limits": "There is no silicon channel, gate metal or fixed charge, and the layer was put at the interface by hand. The potentials have no explicit long-range electrostatics. PET-MAD's energies favour large dipoles more than r²SCAN's do, so it probably exaggerates differences between layers. The slab's free faces can set its gap. The melt's height is fixed by an assumed volume for each oxide, which the added thickness mostly repeats.", "note": "This is one small glass. Its step scatters from glass to glass by 0.6 to 1.2 V, depending on the layer, so only the mean of many is a prediction. A state's shares are of its weight inside VASP's PAW spheres, and another division would give other shares.", "zero_of_the_shifts": "The blank only adds HfO₂ to HfO₂, which should shift nothing, yet its vacuum step lies 0.21 ± 0.05 V from that of the stack with no layer, for an unknown cause. So the zero of these shifts is unsure by about that much, and those from the blank were mostly more negative than the measured ones.", "threshold_shift_of_all_cells_V": {"mean": -0.26, "standard_error": 0.078, "cells": 127, "mean_from_the_stack_with_no_layer": -0.049}, "r2SCAN": {"vacuum_step_hafnia_less_silica_eV": -1.782, "slab_gap_eV": 3.795, "highest_filled_state_shares": {"O": 0.93, "Si": 0.01, "Hf": 0.02, "Eu": 0.04}, "lowest_empty_state_shares": {"O": 0.15, "Si": 0.0, "Hf": 0.85, "Eu": 0.0}, "threshold_shift_V": 0.662, "largest_force_left_eV_per_angstrom": 0.738, "dopants": {"Eu": {"effective_coordination_number": 4.92, "oxygen_bond_angstrom": 2.298, "share_of_its_oxygens_on_Si": 0.42, "share_of_its_oxygens_on_Hf": 0.74}}, "Si_O_Si_bridges": 42, "oxygens_on_one_Si": 12, "O_O_bonds": 0}, "HSE06_on_that_structure": {"slab_gap_eV": 4.953}, "structure_from_the_learned_potentials": {"cell_angstrom": [10.5, 10.5, 28.0], "elements": "O O O O Si O O Si O O O Si O O Si O O Si O O O O O O O O O O Si O Si O Si O O Si O Si O O O O Si O Si O O Si O O Si Si Si O O Si O O O O O Si Si O Si Si O Si Si Si O O O O O O O O O O O Hf Hf O Hf Hf O O O O O O O O O O O O O Hf O Hf O Hf O O O Hf O O O O Hf O O O O O Hf O Hf O Hf Hf Hf Hf Hf Hf Hf Hf O O O Hf Hf O O Hf O O O Hf O Hf O O Eu Eu O Eu O Eu O O", "tags": "1011110101001111001100110100100110001000100101010101011100000001010010011121111122212121112221212222221212111222111122121121111121221222222211121111111111", "positions_angstrom": [[1.135, 2.076, 9.781], [8.316, 8.392, 5.493], [6.645, 4.219, 10.688], [2.081, 0.577, 12.321], [0.251, 3.069, 10.721], [8.424, 4.799, 12.54], [6.318, 6.711, 5.315], [5.189, 3.788, 10.162], [1.421, 1.264, 5.569], [6.371, 0.746, 10.436], [6.534, 1.057, 5.994], [5.37, 5.598, 6.006], [3.78, 0.558, 10.266], [4.287, 4.956, 9.515], [1.103, 1.519, 13.236], [0.051, 2.222, 12.161], [9.181, 1.003, 5.635], [1.27, 0.757, 8.866], [0.37, 0.557, 14.341], [5.039, 0.192, 12.596], [0.269, 9.429, 5.769], [5.67, 9.144, 5.801], [7.947, 7.296, 12.07], [3.583, 7.363, 9.428], [2.613, 5.385, 7.61], [5.968, 5.764, 13.529], [7.86, 4.992, 8.171], [8.038, 2.604, 7.351], [7.253, 8.486, 11.284], [3.978, 0.631, 5.77], [2.709, 4.539, 6.225], [9.311, 6.077, 10.238], [4.125, 7.701, 10.938], [3.137, 3.019, 6.523], [5.168, 0.045, 8.067], [8.206, 8.943, 8.394], [1.425, 10.033, 9.916], [0.126, 0.5, 6.152], [1.202, 4.577, 5.633], [2.591, 0.856, 7.939], [10.162, 6.469, 13.032], [9.595, 8.329, 7.815], [6.825, 8.054, 6.076], [5.683, 8.203, 10.956], [2.78, 1.459, 6.438], [5.105, 2.538, 9.105], [8.992, 4.563, 5.831], [4.482, 6.382, 13.635], [10.44, 6.802, 5.841], [1.103, 4.367, 11.071], [10.389, 5.257, 6.314], [2.606, 10.278, 11.037], [3.793, 6.082, 8.45], [8.486, 1.208, 16.071], [9.454, 3.529, 9.845], [6.486, 0.624, 12.05], [3.939, 5.173, 5.338], [8.042, 10.459, 7.828], [7.034, 8.044, 7.705], [0.086, 0.824, 7.765], [4.993, 6.322, 7.407], [9.786, 8.22, 6.2], [7.77, 4.099, 6.821], [8.089, 8.874, 9.971], [9.235, 4.966, 9.04], [5.089, 0.95, 9.424], [6.305, 4.276, 6.163], [5.329, 0.082, 6.444], [9.103, 6.119, 11.865], [7.97, 1.132, 6.716], [10.423, 5.112, 7.948], [3.154, 8.844, 11.53], [4.325, 3.607, 19.114], [9.982, 5.316, 16.535], [5.67, 7.056, 22.631], [9.519, 7.064, 18.929], [6.541, 10.458, 14.892], [9.701, 3.455, 18.988], [1.939, 0.112, 19.0], [3.381, 8.946, 17.446], [8.432, 1.804, 20.869], [1.712, 8.801, 22.257], [4.299, 0.053, 21.158], [7.666, 3.855, 14.789], [9.546, 3.555, 21.158], [5.208, 1.976, 18.418], [5.711, 5.299, 20.675], [2.047, 2.716, 13.933], [7.096, 2.367, 18.275], [1.74, 4.088, 18.57], [8.112, 7.051, 22.683], [2.86, 0.052, 22.682], [3.184, 5.303, 20.87], [4.761, 0.12, 19.054], [0.419, 7.054, 22.629], [7.16, 1.846, 12.895], [5.67, 3.552, 22.633], [0.462, 8.801, 20.672], [2.86, 3.552, 22.685], [1.712, 5.302, 22.257], [8.111, 0.052, 22.682], [6.964, 8.801, 22.259], [3.419, 5.293, 14.165], [1.713, 1.8, 22.258], [4.378, 6.987, 19.046], [0.461, 5.303, 20.671], [9.111, 10.44, 18.863], [3.366, 5.271, 18.357], [3.436, 0.575, 15.041], [3.183, 1.804, 20.869], [8.434, 8.802, 20.868], [8.432, 5.303, 20.867], [6.556, 4.006, 12.729], [6.924, 8.651, 17.74], [4.548, 3.431, 11.63], [3.024, 1.933, 17.316], [8.111, 3.554, 22.685], [5.71, 1.794, 20.675], [1.597, 2.073, 18.794], [0.46, 1.793, 20.673], [3.683, 2.994, 15.438], [0.495, 9.029, 17.331], [6.963, 1.8, 22.259], [5.164, 8.752, 18.492], [4.762, 9.866, 14.321], [0.053, 5.296, 18.368], [1.806, 8.642, 18.726], [8.921, 1.74, 18.002], [4.298, 3.554, 21.162], [6.843, 2.118, 15.139], [2.86, 7.052, 22.683], [5.711, 8.8, 20.675], [8.862, 8.325, 15.766], [9.549, 0.053, 21.156], [6.963, 5.302, 22.26], [3.183, 8.802, 20.868], [0.42, 3.554, 22.627], [4.298, 7.054, 21.158], [5.67, 0.053, 22.631], [0.419, 0.053, 22.629], [0.39, 1.654, 17.33], [8.945, 8.626, 17.779], [5.334, 2.125, 16.425], [9.549, 7.053, 21.156], [3.797, 4.603, 16.611], [7.47, 9.789, 12.31], [8.925, 5.718, 14.734], [1.804, 0.184, 16.384], [5.188, 3.036, 14.152], [8.76, 10.048, 14.558], [4.482, 7.885, 14.24], [2.727, 4.337, 12.365], [1.742, 6.588, 18.415], [3.944, 6.467, 12.0]]}, "structure_after_r2SCAN": {"cell_angstrom": [10.5, 10.5, 28.0], "elements": "O O O O Si O O Si O O O Si O O Si O O Si O O O O O O O O O O Si O Si O Si O O Si O Si O O O O Si O Si O O Si O O Si Si Si O O Si O O O O O Si Si O Si Si O Si Si Si O O O O O O O O O O O Hf Hf O Hf Hf O O O O O O O O O O O O O Hf O Hf O Hf O O O Hf O O O O Hf O O O O O Hf O Hf O Hf Hf Hf Hf Hf Hf Hf Hf O O O Hf Hf O O Hf O O O Hf O Hf O O Eu Eu O Eu O Eu O O", "tags": "1011110101001111001100110100100110001000100101010101011100000001010010011121111122212121112221212222221212111222111122121121111121221222222211121111111111", "positions_angstrom": [[1.124, 2.057, 9.81], [8.316, 8.392, 5.493], [6.634, 4.178, 10.658], [1.932, 0.48, 12.267], [0.156, 2.993, 10.746], [8.273, 4.746, 12.53], [6.318, 6.711, 5.315], [5.182, 3.778, 10.116], [1.421, 1.264, 5.569], [6.308, 0.765, 10.382], [6.534, 1.057, 5.994], [5.37, 5.598, 6.006], [3.702, 0.516, 10.224], [4.292, 4.976, 9.518], [0.834, 1.305, 13.161], [-0.188, 2.013, 12.077], [9.181, 1.003, 5.635], [1.27, 0.757, 8.866], [0.085, 0.28, 14.201], [4.846, 0.198, 12.455], [0.269, 9.429, 5.769], [5.67, 9.144, 5.801], [7.584, 7.163, 11.915], [3.493, 7.383, 9.361], [2.613, 5.385, 7.61], [5.816, 5.607, 13.595], [7.86, 4.992, 8.171], [8.038, 2.604, 7.351], [7.113, 8.469, 11.163], [3.978, 0.631, 5.77], [2.709, 4.539, 6.225], [9.27, 6.054, 10.26], [4.064, 7.707, 10.85], [3.137, 3.019, 6.523], [5.168, 0.045, 8.067], [8.206, 8.943, 8.394], [1.376, 9.978, 9.854], [0.126, 0.5, 6.152], [1.202, 4.577, 5.633], [2.591, 0.856, 7.939], [9.779, 6.653, 13.079], [9.595, 8.329, 7.815], [6.825, 8.054, 6.076], [5.558, 8.358, 10.732], [2.78, 1.459, 6.438], [5.015, 2.54, 9.056], [8.992, 4.563, 5.831], [4.384, 6.369, 13.517], [10.44, 6.802, 5.841], [0.976, 4.252, 11.281], [10.389, 5.257, 6.314], [2.533, 10.217, 10.993], [3.793, 6.082, 8.45], [8.136, 1.013, 15.952], [9.435, 3.511, 9.806], [6.326, 0.588, 11.982], [3.939, 5.173, 5.338], [8.042, 10.459, 7.828], [7.034, 8.044, 7.705], [0.086, 0.824, 7.765], [4.993, 6.322, 7.407], [9.786, 8.22, 6.2], [7.77, 4.099, 6.821], [8.106, 8.887, 9.974], [9.235, 4.966, 9.04], [5.008, 0.958, 9.391], [6.305, 4.276, 6.163], [5.329, 0.082, 6.444], [8.88, 6.112, 11.855], [7.97, 1.132, 6.716], [10.423, 5.112, 7.948], [3.071, 8.792, 11.534], [3.791, 3.172, 18.976], [9.59, 5.001, 16.422], [5.094, 6.639, 22.48], [8.981, 6.661, 18.828], [6.236, 10.332, 14.734], [9.106, 3.12, 18.864], [1.46, -0.345, 18.98], [2.8, 8.523, 17.373], [7.857, 1.388, 20.718], [1.137, 8.384, 22.106], [3.723, -0.364, 21.007], [7.301, 3.667, 14.713], [8.97, 3.138, 21.007], [4.735, 1.544, 18.328], [5.135, 4.882, 20.524], [1.735, 2.462, 13.96], [6.622, 1.92, 18.152], [1.205, 3.64, 18.494], [7.536, 6.634, 22.532], [2.284, -0.365, 22.531], [2.608, 4.886, 20.719], [4.274, -0.312, 18.914], [-0.157, 6.637, 22.478], [6.942, 1.783, 12.891], [5.094, 3.135, 22.482], [-0.114, 8.384, 20.521], [2.285, 3.135, 22.534], [1.136, 4.885, 22.106], [7.536, -0.365, 22.53], [6.389, 8.384, 22.108], [3.124, 5.557, 14.058], [1.137, 1.383, 22.106], [3.825, 6.55, 18.906], [-0.115, 4.886, 20.52], [8.554, 10.059, 18.742], [2.804, 4.831, 18.21], [3.06, 0.275, 14.95], [2.607, 1.387, 20.718], [7.859, 8.385, 20.717], [7.856, 4.886, 20.716], [6.416, 3.896, 12.707], [6.396, 8.214, 17.664], [4.572, 3.368, 11.59], [2.635, 1.452, 17.286], [7.535, 3.137, 22.534], [5.135, 1.377, 20.524], [1.221, 1.624, 18.737], [-0.116, 1.376, 20.522], [3.307, 2.484, 15.43], [-0.056, 8.631, 17.288], [6.387, 1.384, 22.108], [4.614, 8.313, 18.361], [4.496, 9.792, 14.106], [-0.458, 4.896, 18.261], [1.239, 8.202, 18.671], [8.481, 1.398, 17.899], [3.722, 3.137, 21.01], [6.485, 1.95, 15.086], [2.285, 6.635, 22.532], [5.135, 8.383, 20.524], [8.366, 8.033, 15.722], [8.973, -0.364, 21.005], [6.388, 4.885, 22.108], [2.607, 8.385, 20.717], [-0.156, 3.137, 22.476], [3.722, 6.637, 21.008], [5.095, -0.364, 22.48], [-0.156, -0.364, 22.478], [-0.03, 1.212, 17.324], [8.385, 8.244, 17.736], [4.951, 1.688, 16.344], [8.973, 6.636, 21.005], [3.184, 4.161, 16.463], [7.294, 9.735, 12.251], [8.454, 5.7, 14.718], [1.376, -0.287, 16.29], [4.766, 2.859, 14.145], [8.445, 9.795, 14.432], [4.508, 7.863, 14.113], [2.691, 4.095, 12.527], [1.222, 6.169, 18.303], [4.062, 6.442, 11.855]]}, "run_times": ["melt and quench of 2 cells with the learned potential PET-MAD, 64 runs (154 atoms): 1,886 to 5,614 s each on 4 vCPUs (AMD EPYC, Intel Xeon).", "r²SCAN relaxation in VASP, 127 runs (154 atoms): 874 to 3,984 s each on 16 vCPUs (AMD EPYC, Intel Xeon).", "HSE06 single point in VASP, 4 runs (154 atoms): 1,485 to 1,872 s each on 16 vCPUs (AMD EPYC, Intel Xeon)."]}